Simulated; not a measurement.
{"formula": "In5Te6", "space_group": "C2/m", "property": "barrier to an atom's migration", "of": {"atom": "Te", "mechanism": "vacancy", "path": "the easiest"}, "method": {"name": "r²SCAN+rVV10 in a supercell, on paths from nudged elastic bands in the learned potential PET-MAD", "program": "The DFT code, with UPET 0.3.1 and ASE 3.30 for the paths", "known_error": ""}, "notes": ["The barrier is the least energy, above the lowest form of one isolated vacancy, at which the hops that were found join into an endless path. The energy to make the vacancy, its binding to other defects, and zero-point motion are left out.", "The supercell has 55 atoms and repeats every 12.2 Å, with the crystal's lattice held. The vacancy is neutral, since the crystal is a metal.", "The potential's own figures and the size corrections come from structures that the learned potential PET-MAD relaxed and DFT didn't. The potential was trained on r²SCAN.", "Each energy has its own size correction, for the strain between the defect and its periodic copies, which the potential finds in a cell of 275 atoms.", "An element's sites are numbered in the order in which the structure lists them.", "The search follows a limited number of forms and hops, and can miss a lower path.", "Fixed settings of the search for hops, unless a run says otherwise: BFGS relaxes the defect's forms to 0.015 eV/Å or for 150 steps, whichever comes first. Each hop is first relaxed halfway along, in up to 5 of the roomiest ways past the atoms in between. Only hops that may bear on a barrier, and a few more, get a band, by one of those ways. Another way gets one only if its middle lies below that band's top, so a lower way can be missed. A band starts with 5 to 9 images between its ends, and has springs of 1 eV/Å² and the improved tangent. FIRE moves it to 0.3 eV/Å or for 25 steps, and then, with its top image climbing and looser limits for the others, to 0.04 eV/Å or for 80 steps. A band that passes a resting place is split there. A top image that hasn't settled is then moved on its own, by BFGS. A hop is given up if its ends relax to other places, if over 0.12 eV/Å is left on its top image, or if an atom jumps over 2.2 Å between images. In a larger cell BFGS relaxes each form and saddle to 0.01 eV/Å or for 110 steps, with a saddle kept from moving along its unstable mode, or along its band if none is found. It counts as lost there if its fastest atom's distance to one of its 4 nearest neighbours changes by over 0.3 Å. Any band still running 120 minutes into the search is stopped, and so is any relaxation at 180 minutes.", "Fixed settings of the denser bands in PET-MAD: up to 12 hops that still have no saddle, and may decide the easiest path or the barrier that was asked for, get such bands from two starts, and keep the lower. Those have 7 to 35 images between their ends, whatever number the run has set, and springs of 5 eV/Å². FIRE moves them whole for up to 250 steps, and only then do their top images climb, by BFGS. They are given up 220 minutes into the search, and in this potential the search's other two limits on time are 180 minutes longer than usual.", "Fixed settings of DFT's correction of a hop: it takes up to 10 quasi-Newton steps, which start from the potential's force constants and move no atom over 0.2 Å. They end once the next is predicted to change the energy by under 0.02 eV, or 0.06 after the last that is allowed, and that change is added. A saddle whose first forces reach 0.15 eV/Å (rms) is also tested by a step off it, if any step is left.", "The values leave out spin–orbit coupling."], "caution": "Some of these results are doubtful; see the notes after them.", "values": {"barrier_eV": 1.41, "path_crosses_the_crystal": "along c", "hops_calculated_in_DFT": [{"between": "Te2 and Te2", "length_Å": 4.21, "direction": "along [101]", "saddle_above_the_lowest_form_eV": 1.37}, {"between": "Te1 and Te2", "length_Å": 4.26, "direction": "in the bc plane", "saddle_above_the_lowest_form_eV": 1.37}, {"between": "Te1 and Te2", "length_Å": 4.25, "saddle_above_the_lowest_form_eV": 1.41}, {"between": "Te2 and Te2", "length_Å": 4.22, "direction": "along b", "saddle_above_the_lowest_form_eV": 1.43}, {"between": "Te1 and Te2", "length_Å": 4.3, "direction": "in the bc plane", "saddle_above_the_lowest_form_eV": 1.46}, {"between": "Te1 and Te1", "length_Å": 4.19, "direction": "along [101]", "saddle_above_the_lowest_form_eV": 1.47}, {"between": "Te1 and Te2", "length_Å": 4.29, "saddle_above_the_lowest_form_eV": 1.59}, {"between": "Te1 and Te2", "length_Å": 4.32, "direction": "along b", "saddle_above_the_lowest_form_eV": 1.61}, {"between": "Te2 and Te2", "length_Å": 4.32, "direction": "in the ab plane", "saddle_above_the_lowest_form_eV": 1.62}, {"between": "Te2 and Te2", "length_Å": 4.34, "direction": "along [101]", "saddle_above_the_lowest_form_eV": 1.67}, {"between": "Te1 and Te1", "length_Å": 4.36, "direction": "along [101]", "saddle_above_the_lowest_form_eV": 1.67}], "neighbours_of_the_moving_atom": {"at_the_limiting_saddle": "2 In at 2.74 to 3.15 Å, 1 more In at 3.48 Å and 4 Te at 3.67 to 4.22 Å", "nearest_other_atom_there": "In at 3.69 Å", "nearest_In_there_had_they_not_moved": "2.46 to 3.71 Å", "nearest_In_when_it_is_on_its_lattice_site": "5 at 2.98 to 3.06 Å"}, "size_correction_in_the_barrier_eV": 0.08, "by_the_learned_potential_alone": {"barrier_eV": 1.37, "energies_along_the_limiting_hop_without_size_correction_eV": [0.12, 0.27, 0.56, 0.98, 1.29, 1.1, 0.82, 0.52, 0.29], "limiting_hop_bows_by_Å": 0.3}}, "structure": {"cell": {"a": 7.425, "b": 12.85, "c": 7.451, "beta": 109.83}, "sites": [["In", "2a", 0, 0, 0], ["In", "4g", 0, 0.3232, 0], ["In", "4h", 0, 0.1628, 0.5], ["Te", "4i", 0.2534, 0, 0.7567], ["Te", "8j", 0.2461, 0.3357, 0.746]], "relaxed_in": "r²SCAN+rVV10", "starting_structure": "a calculated one from the Alexandria database"}, "ground_state": {"method": "r²SCAN+rVV10", "program": "dft", "energy_above_hull_meV_per_atom": 26, "magnetic_order": "none"}, "notes_on_the_results": {"notes": ["As the potential relaxes it, without DFT, the vacancy is lowest at Te1 (1 atom of In has moved 1.2 Å). It is 0.21 eV higher at Te2 (1 atom of In has moved 1.4 Å).", "On the potential's vacancy and saddle, r²SCAN+rVV10 found forces of 0.07 eV/Å (rms). Relaxing them in r²SCAN+rVV10 moved atoms by up to 0.15 Å. That took 1 step for the vacancy and 1 step for the saddle.", "Of 21 candidate hops, the potential has a finished band for 14. With no correction for the cell's size, it has the limiting hop's top at 1.29 eV. The lowest hop that this calculation left to the potential is one from Te2 to Te2, of 4.29 Å, with its top at 1.61 eV. Those with no finished band include one from Te1 to Te1, of 6.13 Å along [1 0 −1], whose roughly relaxed middle lies at 1.96 eV.", "By the potential alone, on structures that it relaxed and with its size corrections, joining hops into one network in the ac plane takes 0.07 eV more than its own easiest path.", "Joining hops into one network in all three directions takes 1.61 eV, by a calculation that rests partly on structures which only the potential relaxed.", "To the potential this lattice is squeezed, with a mean pressure of 0.8 GPa, which can shift its own values.", "In the supercell the potential has 1.29 eV for the saddle that limits its own easiest path, and on the same structures, with no atom moved, a second potential, PET-OMat, has 0.98 eV."]}, "run_times": {"this_property": ["The learned potential PET-MAD, relaxations and nudged elastic bands for a vacancy's hops, then single points of the smaller cell in PET-OMat (54 atoms, at least 14 paths, minima and saddles relaxed again with 274 atoms): 26 min on 16 vCPUs (AMD EPYC).", "The learned potential PET-MAD, finite-difference Hessian to precondition DFT's steps, 12 runs (54 atoms): 40 to 53 s each on 4 vCPUs (AMD EPYC), summing to 9.2 min.", "r²SCAN+rVV10 single point, 27 runs (54 atoms, 48 k-points): 75 s to 2.8 min each on 16 vCPUs (AMD EPYC), summing to 56 min.", "Together these used 22 vCPU-hours."]}}